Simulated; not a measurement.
{"series": "Exchange of OtBu in B(OtBu)3 with a co-reactant, in the gas", "what_changes": "the co-reactant", "about": "These values are gathered from the members' own records, and the series may have further members that aren't given here. A pair of members is compared in the methods that have both. The methods disagree on it if two put it in opposite orders, each by more than any stated margin, and it's otherwise too close to tell if one is within that margin. Signs are counted likewise. A percentage is null where the mean size is within the margin. Agreement between methods doesn't show that they're right.", "quantities": [{"quantity": "the reaction's enthalpy at 298 K, in kJ/mol", "methods_and_checks": ["Single points, in Gaussian bases, on PBE0-D3(BJ) structures, with shared vibrational and spin–orbit terms. CCSD(T) is in a triple-zeta basis, with MP2's correction to quadruple zeta. A member may never have been made. The check that follows covers only the members that are marked as within it. On 30 measured exchange enthalpies (nearly all the mean, per ligand, of replacing all of a centre's halides, methyls or hydrides with HF or water), ωB97M-V is off by a mean of 5 kJ/mol (11%), and passes the marks that were set beforehand."], "members": [{"member": "HF, which leaves F on the centre and gives H–OtBu", "ωB97M-V": -18.2, "PBE0-D3(BJ)": -20.0, "r²SCAN-D4": -24.2, "ωB97M(2)": -18.0, "CCSD(T)": -15.8}, {"member": "NH3, which leaves NH2 on the centre and gives H–OtBu", "ωB97M-V": 41.2, "PBE0-D3(BJ)": 34.9, "r²SCAN-D4": 39.6, "ωB97M(2)": 40.5, "CCSD(T)": 42.8}, {"member": "H2O, which leaves OH on the centre and gives H–OtBu", "ωB97M-V": 1.9, "PBE0-D3(BJ)": -1.6, "r²SCAN-D4": -1.6, "ωB97M(2)": 0.8, "CCSD(T)": 2.6}, {"member": "H2S, which leaves SH on the centre and gives H–OtBu", "ωB97M-V": 70.9, "PBE0-D3(BJ)": 58.9, "r²SCAN-D4": 64.8, "ωB97M(2)": 67.3, "CCSD(T)": 69.7}], "agreement": {"margin": 4.0, "all methods": {"on_each_member's_sign": {"agree": 3, "disagree": 0, "too_close_to_tell": 1}, "on_each_pair's_order": {"agree": 6, "disagree": 0}}, "PBE0-D3(BJ) against ωB97M-V": {"on_each_member's_sign": {"agree": 3, "disagree": 0, "too_close_to_tell": 1}, "on_each_pair's_order": {"agree": 6, "disagree": 0}, "mean_difference": -5.9, "mean_absolute_difference_as_percent_of_the_mean_size": 17.9, "mean_absolute_difference_in_changes_between_members_as_percent_of_their_mean_size": 10.9}, "r²SCAN-D4 against ωB97M-V": {"on_each_member's_sign": {"agree": 3, "disagree": 0, "too_close_to_tell": 1}, "on_each_pair's_order": {"agree": 6, "disagree": 0}, "mean_difference": -4.3, "mean_absolute_difference_as_percent_of_the_mean_size": 13.0, "mean_absolute_difference_in_changes_between_members_as_percent_of_their_mean_size": 5.2}, "ωB97M(2) against ωB97M-V": {"on_each_member's_sign": {"agree": 3, "disagree": 0, "too_close_to_tell": 1}, "on_each_pair's_order": {"agree": 6, "disagree": 0}, "mean_difference": -1.3, "mean_absolute_difference_as_percent_of_the_mean_size": 4.2, "mean_absolute_difference_in_changes_between_members_as_percent_of_their_mean_size": 3.8}, "CCSD(T) against ωB97M-V": {"on_each_member's_sign": {"agree": 3, "disagree": 0, "too_close_to_tell": 1}, "on_each_pair's_order": {"agree": 6, "disagree": 0}, "mean_difference": 0.875, "mean_absolute_difference_as_percent_of_the_mean_size": 4.5, "mean_absolute_difference_in_changes_between_members_as_percent_of_their_mean_size": 3.8}}}, {"quantity": "the saddle point's enthalpy over the separate reactants at 298 K, in kJ/mol", "methods_and_checks": ["Single points, in Gaussian bases, on PBE0-D3(BJ) structures, with shared vibrational and spin–orbit terms. CCSD(T) is in a triple-zeta basis, with MP2's correction to quadruple zeta. A member may never have been made. The check that follows covers only the members that are marked as within it. A check on 9 measured activation energies (of β-hydride elimination from alkyls of B, Al and Ga, and of the decay of SiH4, Si2H6 and GeH4) missed its marks, as only 5 gave a saddle in PBE0. With ωB97M-V added for such saddles, 9 of the same cases give one, and ωB97M-V is off by a mean of 10 kJ/mol (6.3%), and most on Si2H6, whose saddle lies under its products. Its changes between like molecules are 83% off, and too few are clear for a verdict. Any complex of the two reactants isn't calculated here. Where a Lewis acid meets a base such as NH3 or H2O, the barrier from their complex can be higher by 100 kJ/mol or more."], "members": [{"member": "HF, which leaves F on the centre and gives H–OtBu", "ωB97M-V": 62.7, "PBE0-D3(BJ)": 64.0, "r²SCAN-D4": 53.9, "ωB97M(2)": 69.9, "CCSD(T)": 73.9}, {"member": "NH3, which leaves NH2 on the centre and gives H–OtBu", "ωB97M-V": 112.2, "PBE0-D3(BJ)": 104.0, "r²SCAN-D4": 105.1, "ωB97M(2)": 116.4, "CCSD(T)": 116.3}, {"member": "H2O, which leaves OH on the centre and gives H–OtBu", "ωB97M-V": 92.2, "PBE0-D3(BJ)": 88.8, "r²SCAN-D4": 84.4, "ωB97M(2)": 97.6}, {"member": "H2S, which leaves SH on the centre and gives H–OtBu", "ωB97M-V": 117.1, "PBE0-D3(BJ)": 104.6, "r²SCAN-D4": 103.7, "ωB97M(2)": 121.7, "CCSD(T)": 122.6}], "agreement": {"margin": 4.0, "all methods": {"on_each_member's_sign": {"agree": 4, "disagree": 0}, "on_each_pair's_order": {"agree": 5, "disagree": 0, "too_close_to_tell": 1}}, "PBE0-D3(BJ) against ωB97M-V": {"on_each_member's_sign": {"agree": 4, "disagree": 0}, "on_each_pair's_order": {"agree": 5, "disagree": 0, "too_close_to_tell": 1}, "mean_difference": -5.7, "mean_absolute_difference_as_percent_of_the_mean_size": 6.6, "mean_absolute_difference_in_changes_between_members_as_percent_of_their_mean_size": 25.2}, "r²SCAN-D4 against ωB97M-V": {"on_each_member's_sign": {"agree": 4, "disagree": 0}, "on_each_pair's_order": {"agree": 5, "disagree": 0, "too_close_to_tell": 1}, "mean_difference": -9.28, "mean_absolute_difference_as_percent_of_the_mean_size": 9.7, "mean_absolute_difference_in_changes_between_members_as_percent_of_their_mean_size": 10.9}, "ωB97M(2) against ωB97M-V": {"on_each_member's_sign": {"agree": 4, "disagree": 0}, "on_each_pair's_order": {"agree": 6, "disagree": 0}, "mean_difference": 5.35, "mean_absolute_difference_as_percent_of_the_mean_size": 5.6, "mean_absolute_difference_in_changes_between_members_as_percent_of_their_mean_size": 5.3}, "CCSD(T) against ωB97M-V": {"on_each_member's_sign": {"agree": 3, "disagree": 0}, "on_each_pair's_order": {"agree": 3, "disagree": 0}, "mean_difference": 6.93, "mean_absolute_difference_as_percent_of_the_mean_size": 7.1, "mean_absolute_difference_in_changes_between_members_as_percent_of_their_mean_size": 13.1}}}]}